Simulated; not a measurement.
{"formula": "BeCl2", "space_group": "Ibam", "property": "relaxed structure and ground state", "method": {"name": "HSEsol", "program": "dft", "in_general": "The crystal is relaxed with density functional theory in a plane-wave PAW code, using HSEsol, a hybrid of PBEsol with a quarter of exact exchange at short range, with spin. DFT starts from a learned potential's guess (PET-MAD or PET-OMat) where that lies near the starting structure, and from the starting structure too where the guess goes far. A few collinear magnetic orders are tried wherever a moment survives, and the relaxation keeps the starting symmetry unless such an order lowers it. All this is at 0 K, for perfectly ordered crystals, without zero-point energy, spin–orbit coupling, a Hubbard U or long-range dispersion forces. Here r²SCAN relaxes each crystal first and searches its magnetic orders. HSEsol then relaxes it again on a coarser k-mesh, and its energy is corrected to the usual mesh by the change that r²SCAN shows between the two. In HSE06, where we tested it, that leaves an error of about 2 meV per atom in an insulator, and up to 20 in a metal. Where both functionals give a crystal no moments and a gap of over 0.15 eV, and r²SCAN shows that the coarser mesh displaces its structure, that is corrected in the same way.", "caveats": ["HSEsol keeps HSE06's screening length, which HSE06's authors chose partly by its agreement with 13 solids' measured band gaps, and this crystal may have been among them."]}, "values": {"volume_Å3_per_atom": 25.67, "density_g_per_cm3": 1.72, "formation_energy_eV_per_atom": -1.572, "band_gap_eV": 7.71, "least_direct_gap_eV": 7.9, "magnetic_order": "none"}, "structure": {"cell": {"a": 5.654, "b": 10.493, "c": 5.192}, "sites": [["Be", "4a", 0, 0, 0.25], ["Cl", "8j", 0.1926, 0.1039, 0]], "relaxed_in": "HSEsol", "starting_structure": "a measured one from the Crystallography Open Database", "before_relaxation": {"space_group": "Ibam", "cell": {"a": 5.285, "b": 9.807, "c": 5.227}, "sites": [["Be", "4a", 0, 0, 0.25], ["Cl", "8j", 0.207, 0.1117, 0]]}}, "measured": ["Measured at an unlisted temperature: a = 5.285 Å, b = 9.807 Å and c = 5.227 Å (Zhurnal Neorganicheskoi Khimii 45, 1619, 2000; COD 1526848). The relaxed volume is 13.7% larger. In the measured cell, the relaxed fractional coordinates put every atom within 0.11 Å of its measured place."], "notes_on_the_results": {"notes": ["Relaxed BeCl₂: space group Ibam, 6 atoms in the primitive cell, 25.67 Å³ per atom, 1.72 g/cm³", "Neighbours: Be has 4 Cl at 2.01 Å [BeCl₄ tetrahedron, angles 100 to 115°]. Cl has 2 Be at 2.01 Å (80° apart). The shortest Be–Be distance is 2.60 Å.", "The strongest bonds, judged by their lengths, form chains, and the shortest contact between those is Cl–Cl at 4.07 Å.", "Formation energy: −1.572 eV per atom, from hcp Be (space group P6_3/mmc) and Cl₂ molecules.", "Magnetism: no moments.", "r²SCAN had relaxed the crystal to 23.70 Å³ per atom.", "Band gap (HSEsol): 7.71 eV, indirect, from a point near k = (0.52, 0, 0) to Γ. The least direct gap is 7.90 eV, at Γ. On this structure r²SCAN's gap is 7.15 eV, and its least direct gap is 7.33 eV. Here k is in the reciprocal axes of the conventional cell."]}, "run_times": {"this_calculation": ["r²SCAN single point, 3 runs (6 atoms): from 4 s (3×3×3 k-mesh) to 10 s (72 k-points, spin-polarised) on 4 vCPUs, summing to 19 s.", "r²SCAN relaxation, 2 runs (6 atoms): 8 s (245 k-points, 2 steps) and 9 s (72 k-points, 7 steps) on 4 vCPUs (AMD EPYC).", "HSEsol relaxation (6 atoms, 3×3×3 k-mesh, 8 steps): 1.8 min on 16 vCPUs (Intel Xeon).", "r²SCAN single point with band energies, 2 runs (6 atoms, 72 k-points): 4 s (bands at 17 k-points) and 6 s (bands at 81 k-points) on 4 vCPUs (AMD EPYC).", "HSEsol single point with band energies (6 atoms, 32 k-points, bands at 4 k-points): 13 s on 16 vCPUs (AMD EPYC).", "Together these used 36 vCPU-minutes."]}}